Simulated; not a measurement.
{"film": "amorphous Nb₂O₅", "guest": "Ca", "charge": "+2", "method": "Plane-wave PAW DFT in our DFT code, at Γ, in fixed periodic cells with one added atom of the guest. Many starts were proposed by a learned potential, and r²SCAN found every structure here, with a cutoff of 330 eV, coarse grids and a held total spin. Energies are single points at those structures, with a free spin and the program's search for lower electronic states, in r²SCAN, r²SCAN+rVV10 and PBEsol at 570 eV, and in HSE06 and DD-PBE0 at 510 eV. (The cutoffs are smooth, and the program's warnings quote their upper ends, 10% higher.) Another method may prefer another site, spin or path than r²SCAN's. DD-PBE0 is PBE0 with 1/ε∞ of exact exchange, here 0.21. A full shell with a wide gap was tested for a magnetic state only in r²SCAN. There is no spin–orbit coupling, and no thermal or zero-point term. A cell's highest filled and lowest empty Kohn–Sham levels are given where they lie at the guest, shifted for its images, which can put them outside the gap.", "cells": "The film is modelled by 6 periodic cells, with no surface, which were chosen from 8 for a low energy and a wide gap. First the learned potential PET-MAD-S 1.6 quenched them from the melt at a median rate of about 60 K/ps, with springs to keep hot anions from pairing. r²SCAN, in an earlier build of our DFT code, then aged each by keeping whichever of over 100 local disturbances lowered it, and r²SCAN+rVV10 relaxed it to zero stress. This record uses 2 of them.", "check_against_measurements": "This film and charge haven't been checked. In the method's main check, which it missed, singly charged ions' barriers in SiO₂ and As₂Se₃ were about a quarter too low. Six looser comparisons were from 56% too low to 31% too high, and four disputed or doubtful measurements were missed by factors of 2 to 9.", "known_errors": "Cells' barriers scatter by a median 21% of their mean. A missed chain leaves a barrier too high, and a missed site too low. Searched twice as hard from another seed, 11 barriers under 2.8 eV moved by a mean of 7% (37% at worst). Higher ones are usually too high: 11 moved by a mean of 12% (39% at worst), mostly downwards. The RPA, at r²SCAN's structures, differed from 113 full shells' barriers by a mean of 4%, and VASP's r²SCAN from 14 barriers by 1%. In cells four times as large, 9 barriers at charge +1 moved by a mean of 1.4%, and 3 other saddles weren't found again. Real films have rarer and deeper traps, and other defects, than a few small cells do.", "film_alone": {"atoms_in_a_cell": {"Nb": 30, "O": 75}, "density_g_per_cm3": 4.68, "r²SCAN_permittivity_at_Γ_as_a_median_of_three_cells": {"static": 28.26, "optical": 4.8}, "gap_at_Γ_eV": {"r²SCAN": 3.12, "r²SCAN+rVV10": 3.12, "PBEsol": 2.72, "HSE06": 4.12, "DD-PBE0": 4.53}}, "definitions": "A cell's barrier is the highest top on the lowest chain of hops found that takes the guest from its lowest site to a site at least 10 Å away, and counts from the lowest site. The search, in r²SCAN, pulled the guest from the low sites in many directions, ran elastic bands between some of them, converged the saddles that mattered, and relaxed to both sides of each. The other methods were run only at the first site and r²SCAN's one or two highest tops, so they can miss their own highest. It's that atom's own barrier, with no field and no other defect. The charge is the whole cell's, and the barrier has no correction for its images. The film's strain energy is that of its atoms as they stand, with the guest taken away, over the untouched film. Its lasting change compares the last site with the first, each emptied and relaxed. Two of the film's atoms count as bonded up to 0.33 Å over their covalent radii's sum, unless both are Si, Ge, B or P and they share two or more N, O or C neighbours. A bond is listed as broken or made only if their distance also changes by over 0.5 Å, and a metal's contacts with metals, Si or Ge aren't listed.", "this_charge's_mean_energy_over_the_stablest_at_mid-gap_eV": {"r²SCAN": 0.0, "HSE06": 0.0}, "mean_barrier_eV": {"r²SCAN": 2.21, "r²SCAN+rVV10": 2.21, "PBEsol": 1.84, "HSE06": 2.11, "DD-PBE0": 2.13}, "methods_spread_percent_of_r²SCAN's": 17, "methods_agree_on_the_cells'_order": true, "rates": {"about": "log₁₀ of the rate a second of such a move, from each method's mean barrier, with an assumed prefactor of 10¹³ a second, no field, and the film and the charge unchanged. An error of 0.2 eV is 1.5 powers of ten at 400 °C.", "100 °C": {"r²SCAN": -16.8, "r²SCAN+rVV10": -16.8, "PBEsol": -11.9, "HSE06": -15.5, "DD-PBE0": -15.8, "r²SCAN's_slowest_and_fastest_cells": [-19.4, -14.3]}, "400 °C": {"r²SCAN": -3.5, "r²SCAN+rVV10": -3.5, "PBEsol": -0.8, "HSE06": -2.8, "DD-PBE0": -2.9, "r²SCAN's_slowest_and_fastest_cells": [-5.0, -2.2]}}, "by_cell": {"cell 1": {"search": "191 pulls and 4 bands met 61 sites and 11 converged saddles, in 5,200 force calls, of which the last 4,001 gained little or nothing.", "barrier_eV": {"r²SCAN": 2.4, "r²SCAN+rVV10": 2.39, "PBEsol": 1.96, "HSE06": 2.29, "DD-PBE0": 2.31}, "r²SCAN": {"lowest_site": {"film's_bonds_changed": {"broken": {"Nb–O": 2}}, "neighbours_Å": "O 2.30, O 2.35, O 2.37, O 2.54, O 2.54, O 2.63", "guest's_Bader_charge_e": 1.69, "cell's_moment_μB": 0, "film's_strain_energy_eV": 1.38, "atoms_within_3.6_Å_of_the_guest_xyz": "O 1.17 1.91 -0.55; O -0.90 -1.66 1.41; O 1.85 -0.64 -1.34; O -0.08 0.60 2.46; O -0.21 -2.27 -1.11; O -2.28 0.80 1.04; O -0.32 1.13 -2.84; Nb -1.68 -0.56 2.76; Nb -1.04 -3.30 0.34; Nb 0.44 2.71 -2.13; Nb 1.26 -2.24 -2.35; O 2.37 -1.31 2.27; O -0.65 3.09 1.61; O -1.22 3.15 -1.20"}, "highest_top": {"distance_from_the_lowest_site_Å": 5.0, "film's_bonds_changed_since_then": {"made": {"Nb–O": 2}}, "neighbours_Å": "O 2.17, O 2.19, O 2.29, O 2.37, O 2.51, O 2.56, O 2.68", "guest's_Bader_charge_e": 1.58, "cell's_moment_μB": 0, "film's_strain_energy_eV": 2.27, "atoms_within_3.6_Å_of_the_guest_xyz": "O 0.19 2.10 0.53; O -0.43 -1.92 0.97; O 0.02 -1.46 -1.77; O 0.47 1.14 -2.02; O 1.42 -0.23 2.06; O -0.84 0.66 2.32; O -2.37 -0.89 -0.86; Nb -1.07 -2.57 -0.68; Nb 1.01 1.69 2.31; Nb -0.17 2.75 -1.29; O -2.11 1.99 -1.45; Nb 1.06 -2.11 2.49; Nb 0.51 -0.30 -3.41"}, "hops": [{"top_eV": 1.87, "neighbours_at_the_top_Å": "O 2.15, O 2.25, O 2.28, O 2.33, O 2.56, O 2.63", "next_site_eV": 0.76, "neighbours_there_Å": "O 2.30, O 2.35, O 2.38, O 2.45, O 2.46, O 2.50, O 2.56, O 2.82", "guest_moves_Å": 5.0, "film's_largest_move_Å": 0.9, "lesser_sites_passed": 2}, {"top_eV": 1.81, "neighbours_at_the_top_Å": "O 2.17, O 2.19, O 2.20, O 2.27, O 2.48, O 2.62", "next_site_eV": 0.41, "neighbours_there_Å": "O 2.30, O 2.31, O 2.33, O 2.37, O 2.38, O 2.38, O 2.61", "guest_moves_Å": 3.2, "film's_largest_move_Å": 0.4}, {"top_eV": 1.35, "neighbours_at_the_top_Å": "O 2.11, O 2.20, O 2.31, O 2.43, O 2.51, O 2.83, O 2.91", "next_site_eV": 0.68, "neighbours_there_Å": "O 2.30, O 2.33, O 2.40, O 2.42, O 2.48, O 2.50, O 2.61", "guest_moves_Å": 4.6, "film's_largest_move_Å": 0.4, "lesser_sites_passed": 2}, {"top_eV": 2.4, "neighbours_at_the_top_Å": "O 2.17, O 2.19, O 2.29, O 2.37, O 2.51, O 2.56, O 2.68", "next_site_eV": 1.07, "neighbours_there_Å": "O 2.21, O 2.29, O 2.33, O 2.35, O 2.56, O 2.60, O 2.61, O 2.63", "guest_moves_Å": 3.7, "film's_largest_move_Å": 0.5}, {"top_eV": 1.29, "top_is": "the highest point of a pull or a band, as no saddle converged", "neighbours_at_the_top_Å": "O 2.24, O 2.26, O 2.31, O 2.34, O 2.44, O 2.49, O 2.50, O 2.98", "next_site_eV": 1.03, "neighbours_there_Å": "O 2.19, O 2.28, O 2.29, O 2.36, O 2.48, O 2.56, O 2.63, O 2.88, O 2.88", "guest_moves_Å": 0.3, "film's_largest_move_Å": 0.7}, {"top_eV": 1.73, "neighbours_at_the_top_Å": "O 2.26, O 2.26, O 2.27, O 2.32, O 2.36, O 2.36, O 2.84, O 2.91", "next_site_eV": 0.76, "neighbours_there_Å": "O 2.30, O 2.39, O 2.44, O 2.44, O 2.50, O 2.51, O 2.59, O 3.00", "guest_moves_Å": 6.5, "film's_largest_move_Å": 0.9, "lesser_sites_passed": 3}], "film's_bonds_changed_at_the_end": {"broken": {"Nb–O": 2}, "made": {"Nb–O": 2}}, "lasting_change_in_the_film_eV": 0.0}}, "cell 2": {"search": "155 pulls and 10 bands met 50 sites and 13 converged saddles, in 5,349 force calls, of which the last 3,981 gained little or nothing.", "barrier_eV": {"r²SCAN": 2.02, "r²SCAN+rVV10": 2.03, "PBEsol": 1.73, "HSE06": 1.93, "DD-PBE0": 1.95}, "r²SCAN": {"lowest_site": {"film's_bonds_changed": {"broken": {"Nb–O": 7}, "made": {"Nb–O": 5}}, "neighbours_Å": "O 2.29, O 2.37, O 2.38, O 2.40, O 2.48, O 2.52, O 2.90", "guest's_Bader_charge_e": 1.66, "cell's_moment_μB": 0, "film's_strain_energy_eV": 1.58, "atoms_within_3.6_Å_of_the_guest_xyz": "O -1.00 1.29 1.61; O -1.57 -0.61 -1.67; O 0.80 0.45 -2.20; O -1.19 -1.22 1.69; O 0.84 -2.24 0.63; O -0.45 2.40 -0.62; O 1.66 2.10 1.13; Nb -0.18 3.06 1.31; Nb -1.43 0.16 3.14; Nb -0.21 -0.83 -3.38"}, "highest_top": {"distance_from_the_lowest_site_Å": 6.4, "film's_bonds_changed_since_then": {"broken": {"Nb–O": 5}, "made": {"Nb–O": 8}}, "neighbours_Å": "O 2.19, O 2.21, O 2.22, O 2.34, O 2.40, O 2.43, O 3.00", "guest's_Bader_charge_e": 1.56, "cell's_moment_μB": 0, "film's_strain_energy_eV": 2.1, "atoms_within_3.6_Å_of_the_guest_xyz": "O -1.96 0.80 0.55; O 1.86 0.37 -1.13; O 0.65 2.00 0.71; O -1.35 -1.74 0.80; O 1.18 -1.74 1.16; O 0.44 -1.83 -1.54; Nb 0.04 -2.81 -0.07; O -0.40 0.57 -2.92; Nb -1.18 2.68 0.88; O -1.22 2.59 -1.17; Nb 2.57 1.87 0.13; Nb -3.04 -0.76 0.60; Nb 1.44 -0.19 -2.87; O 2.63 0.54 2.05; O -2.85 -1.50 -1.36"}, "hops": [{"top_eV": 1.04, "neighbours_at_the_top_Å": "O 2.14, O 2.23, O 2.30, O 2.41, O 2.54, O 2.94", "next_site_eV": 0.65, "neighbours_there_Å": "O 2.27, O 2.28, O 2.32, O 2.39, O 2.42, O 2.47, O 2.51", "guest_moves_Å": 2.6, "film's_largest_move_Å": 0.6}, {"top_eV": 1.24, "neighbours_at_the_top_Å": "O 2.15, O 2.22, O 2.26, O 2.47, O 2.68, O 2.85, O 2.88", "next_site_eV": 0.05, "neighbours_there_Å": "O 2.28, O 2.35, O 2.36, O 2.40, O 2.45, O 2.88, O 2.94", "guest_moves_Å": 2.8, "film's_largest_move_Å": 1.2, "lesser_sites_passed": 1}, {"top_eV": 1.09, "neighbours_at_the_top_Å": "O 2.23, O 2.25, O 2.34, O 2.36, O 2.63, O 2.97, O 2.99", "next_site_eV": 0.9, "neighbours_there_Å": "O 2.23, O 2.30, O 2.33, O 2.34, O 2.45, O 2.49, O 2.72", "guest_moves_Å": 3.1, "film's_largest_move_Å": 0.9}, {"top_eV": 1.76, "neighbours_at_the_top_Å": "O 2.20, O 2.23, O 2.23, O 2.25, O 2.45, O 2.99", "next_site_eV": 1.55, "neighbours_there_Å": "O 2.23, O 2.24, O 2.30, O 2.39, O 2.48, O 2.51, O 2.54, O 2.94", "guest_moves_Å": 2.8, "film's_largest_move_Å": 0.8}, {"top_eV": 2.02, "neighbours_at_the_top_Å": "O 2.19, O 2.21, O 2.22, O 2.34, O 2.40, O 2.43, O 3.00", "next_site_eV": 0.34, "neighbours_there_Å": "O 2.30, O 2.39, O 2.42, O 2.43, O 2.48, O 2.52, O 2.63", "guest_moves_Å": 3.3, "film's_largest_move_Å": 0.8}, {"top_eV": 1.57, "neighbours_at_the_top_Å": "O 2.32, O 2.32, O 2.39, O 2.43, O 2.46, O 2.68, O 2.98", "next_site_eV": 0.85, "neighbours_there_Å": "O 2.31, O 2.33, O 2.36, O 2.46, O 2.51, O 2.52, O 2.57, O 2.81, O 2.95", "guest_moves_Å": 4.2, "film's_largest_move_Å": 0.5}], "film's_bonds_changed_at_the_end": {"broken": {"Nb–O": 6}, "made": {"Nb–O": 7}}, "lasting_change_in_the_film_eV": -0.18}}}, "run_times": ["further relaxations at one charge, in r²SCAN at the searches' cutoff, in our DFT code, 2 runs (106 atoms): 69 to 74 s each on one H100.", "a stretch of the search for hops, in r²SCAN at the searches' cutoff, in our DFT code, 2 runs (106 atoms): 511 to 521 s each on one H100.", "single points in r²SCAN, with the search for lower states, in our DFT code, 7 runs (105 to 106 atoms): 79 to 576 s each on 8 vCPUs (AMD EPYC 9755).", "single points in r²SCAN, then r²SCAN+rVV10, then PBEsol, with the search for lower states, in our DFT code, 4 runs (106 atoms): 147 to 174 s each on 8 vCPUs (AMD EPYC 9755).", "single points in HSE06, then DD-PBE0, with the search for lower states, in our DFT code, 4 runs (106 atoms): 16 to 23 s each on one H100.", "relaxations of the film with the guest taken out, in r²SCAN at the searches' cutoff, in our DFT code, 2 runs (105 atoms): 301 to 316 s each on 4 vCPUs (AMD EPYC 9755).", "bands that could complete a lower chain, in r²SCAN at the searches' cutoff, in our DFT code (106 atoms): 31 s on one H100."]}